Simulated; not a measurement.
{"formula": "Hf3Ni4Sb4", "space_group": "I-42m", "property": "surface energy and band edges", "of": {"face": "(1 0 1)", "termination": "half a plane of Sb, with Ni at 0.71 Å beneath it as cut"}, "method": {"name": "r²SCAN on a slab, with HSE06 for the band edges that are marked so", "program": "dft", "known_error": "In our tests on ten faces, ionisation energies were on average 0.4 eV off in HSE06 and 0.8 in r²SCAN, and up to 1.1 and 1.7 too low (MgO), and seven faces' affinities 0.3 and 0.4 eV off on average, and up to 0.9 and 1.2; the surface energy is untested."}, "notes": ["The slab has no spin, so any moment that Ni would take up at the face is left out.", "The band edges are the crystal's own, and leave out the face's states in the gap.", "The cut leaves half of one plane on each side, and a face that ends in a whole plane can have very different values.", "The cut breaks 9.9 Hf–Sb (2.98 to 3.02 Å), 9.9 Ni–Sb (2.57 to 2.64 Å) and 5.0 Hf–Ni (2.58 Å) bonds per nm², for the two new faces together.", "The slab is bare and stoichiometric. A learned potential (PET-OMat) chose its cut and starting positions, from which r²SCAN relaxed it, with its middle held. A reconstruction may have been missed.", "The values leave out spin–orbit coupling."], "caution": "The crystal's structure or ground state is in some doubt; see the notes after the results.", "values": {"surface_energy_J_per_m2": 1.62, "ionisation_energy_eV": 4.64, "electron_affinity_eV": 3.85, "ionisation_energy_hse06_eV": 4.67, "electron_affinity_hse06_eV": 3.82, "gap_at_face_eV": 0.19, "filled_surface_states_above_valence_top_eV": 0.35, "empty_surface_states_below_conduction_bottom_eV": 0.26, "tensile_surface_stress_averaged_over_directions_N_per_m": 1.3, "outer_atoms_move_out_from_slab_middle_A": {"Sb": -0.12}}, "structure": {"cell": {"a": 6.04, "c": 11.932}, "sites": [["Hf", "2a", 0, 0, 0], ["Hf", "4d", 0, 0.5, 0.25], ["Ni", "8i", 0.2393, 0.2393, 0.1292], ["Sb", "4c", 0, 0.5, 0], ["Sb", "4e", 0, 0, 0.2627]], "relaxed_in": "r²SCAN", "starting_structure": "a calculated one from the Open Quantum Materials Database", "slab": {"atoms": 66, "thickness_A": 16.2, "surface_cell": {"a": 6.04, "b": 13.37, "gamma": 90.0}}}, "ground_state": {"method": "r²SCAN", "program": "dft", "energy_above_hull_meV_per_atom": 0, "magnetic_order": "none"}, "notes_on_the_results": {"notes": ["Another cut of this face gives 1.63 J/m², as the mean of its two sides.", "The remaining notes are on the crystal's structure and ground state.", "Without spin–orbit coupling, a narrow gap in r²SCAN of a compound of Sb, Te, Hg or Tl can be too wide as well as too narrow."]}, "run_times": {"this_property": ["The learned potential PET-OMat, first guess at the structure, which DFT may not use (11 atoms): 15 s on 4 vCPUs (Intel Xeon).", "The learned potential PET-OMat, screening and relaxations of candidate slabs, 3 runs (at most 128 atoms): from 48 s (1 face) to 3.9 min (12 faces) on 16 vCPUs (AMD EPYC), summing to 5.8 min.", "r²SCAN relaxation in a fixed cell, 11 runs (cell with vacuum): from 38 s (22 atoms, 16 k-points, 6 steps) to 5.3 min (66 atoms, 24 k-points, 4 steps) on 16 vCPUs, summing to 19 min.", "r²SCAN single point, 19 runs: from 39 s (44 atoms, 6 k-points, cell with vacuum) to 3.6 min (33 atoms, 72 k-points, cell with vacuum) on 16 vCPUs (Intel Xeon), summing to 33 min.", "r²SCAN single point, 5 runs: from 46 s (11 atoms, 150 k-points) to 2.7 min (22 atoms, 105 k-points) on 4 vCPUs (Intel Xeon), summing to 8.3 min.", "r²SCAN single point with band energies, 2 runs (66 atoms, bands at 14 k-points, cell with vacuum): 6.2 min (45 k-points) and 8.2 min (15 k-points) on 16 vCPUs (Intel Xeon).", "r²SCAN single point with band energies, 2 runs (11 atoms, bands at 1 k-point): 16 s (75 k-points) and 21 s (5×5×5 k-mesh) on 4 vCPUs (Intel Xeon).", "HSE06 single point with band energies (11 atoms, 75 k-points, bands at 6 k-points): 26 s on 16 vCPUs (AMD EPYC).", "HSE06 single point, 4 runs (cell with vacuum): from 2.2 min (22 atoms, 12 k-points) to 9.9 min (44 atoms, 6 k-points) on 16 vCPUs, summing to 21 min.", "Together these used 25 vCPU-hours.", "These runs were for 5 cuts of its faces together."]}}